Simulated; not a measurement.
{"formula": "Ni2PtIn", "space_group": "I4/mmm", "property": "relaxed structure and formation energy", "method": {"name": "r²SCAN", "program": "dft", "known_error": "On alloys and other crystals with few anions or none in our tests, it missed measured formation enthalpies by 0.05 eV per atom and volumes by 1.5% on average. Its competing phases and elements may have used any of our builds. Put on one zero, their energies agreed within 0.13 meV per atom in nine of ten, but about one magnetic run in fifty ended in another state."}, "notes": ["A learned potential took the relaxation's first steps, and DFT finished it. No distortion of lower symmetry was looked for, except any that an order of spins or orbitals brings, so the crystal may be unstable against one.", "The values with spin–orbit coupling rest on a further run, with no atom moved. All the others leave it out.", "The hull is built from a list of measured and predicted phases of these elements, in the same method. Most of those were relaxed by a learned potential and then loosely by DFT, which in a few left the potential's cell as it was.", "In our tests the cohesive energies of 22 transition metals missed by 0.4 eV per atom on average, and a compound carries its elements' errors in proportion.", "The states at the Fermi level are averaged over about 0.1 eV.", "The formation energy is relative to ferromagnetic fcc Ni, fcc Pt and tetragonal In."], "caution": "Some of these results are doubtful; see the notes after them.", "structure": {"cell": {"a": 4, "c": 6.935}, "sites": [["Ni", "4d", 0, 0.5, 0.25], ["Pt", "2a", 0, 0, 0], ["In", "2b", 0, 0, 0.5]], "relaxed_in": "r²SCAN", "before_relaxation": {"source": "a calculated one from the Alexandria database", "space_group": "I4/mmm", "cell": {"a": 4.049, "c": 6.999}, "sites": [["Ni", "4d", 0, 0.5, 0.25], ["Pt", "2a", 0, 0, 0], ["In", "2b", 0, 0, 0.5]]}}, "values": {"formation_energy_eV_per_atom": -0.187, "energy_above_hull_meV_per_atom": 126, "cohesive_energy_eV_per_atom": 4.53, "band_gap_eV": 0.0, "states_at_fermi_level_per_eV_per_atom": 0.69, "unenhanced_sommerfeld_coefficient_mJ_per_K2_per_mol_of_atoms": 1.64, "density_g_per_cm3": 12.79, "volume_Å3_per_atom": 13.87, "magnetic_order": "none", "formation_energy_with_spin_orbit_eV_per_atom": -0.181, "band_gap_with_spin_orbit_eV": 0.0, "states_at_fermi_level_with_spin_orbit_per_eV_per_atom": 0.77, "dimensions_of_bonding": 3, "is_polar": false, "nearest_neighbours_Å": {"Ni–In": 2.65, "Ni–Pt": 2.65}, "neighbours": {"Ni": "4 Pt at 2.65 Å, 4 In at 2.65 Å and 4 Ni at 2.83 Å [cuboctahedron]", "Pt": "8 Ni at 2.65 Å and 4 In at 2.83 Å [cuboctahedron]", "In": "8 Ni at 2.65 Å and 4 Pt at 2.83 Å [cuboctahedron]"}, "shortest_distances_of_other_pairs_Å": {"Pt–Pt": 4.0, "In–In": 4.0}, "lowest_mixture_of_other_formulas": [{"formula": "PtIn", "space_group": "P6_3/mmc", "share_of_atoms": 0.5, "formation_energy_eV_per_atom": -0.626, "structure_is_from": "OQMD"}, {"formula": "Ni", "share_of_atoms": 0.5}], "energy_above_that_mixture_meV_per_atom": 126}, "notes_on_the_results": {"notes": ["Another structure of this formula, one built by analogy with a form of Ni₂PtGa, in space group P4/mmm, lies 42 meV per atom below the crystal. That structure has a formation energy of −0.228 eV per atom and 14.0 Å³ per atom, and is listed with 4 atoms in its primitive cell. On its own mesh of k-points, that structure's gap is zero in r²SCAN.", "No lower state came from starting with parallel or opposed spins."]}, "run_times": {"relaxation_and_ground_state": ["The learned potential PET-OMat, first guess at the structure, which DFT may not use (4 atoms): 11 s on 4 vCPUs (Intel Xeon).", "r²SCAN single point, 10 runs: from 7 s (4 atoms, 600 k-points, light settings) to 23 s (8 atoms, 300 k-points, spin-polarised, light settings) on 4 vCPUs (Intel Xeon), summing to 2.1 min.", "r²SCAN relaxation (4 atoms, 9×9×9 k-mesh, 6 steps): 12 s on 4 vCPUs (Intel Xeon).", "r²SCAN relaxation (4 atoms, 3,888 k-points, 6 steps): 15 s on 16 vCPUs (Intel Xeon).", "r²SCAN single point with band energies (4 atoms, 800 k-points, bands at 336 k-points): 12 s on 4 vCPUs (Intel Xeon).", "r²SCAN single point with density of states (4 atoms, 15×15×15 k-mesh): 26 s on 4 vCPUs (Intel Xeon).", "r²SCAN+SOC single point with density of states (4 atoms, 15×15×15 k-mesh): 35 s on 16 vCPUs (Intel Xeon).", "Together these used 26 vCPU-minutes."]}}